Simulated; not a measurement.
{"formula": "MgMnGa2", "space_group": "P4/mmm", "property": "magnetic moments under pressure", "method": {"name": "r²SCAN, from cells of slightly less and more volume with the shape and atoms relaxed, at 0 K", "program": "dft", "known_error": "In our tests of r²SCAN on three strongly magnetic metals, the net moment's fall with pressure was within 12% of the measured one in two of them, but three times too small in YFe₂, and in 29 crystals whose d ln m/d ln V was 1 or more, another meta-GGA found no magnetic order in half, and typically differed by a factor of two in the rest."}, "notes": ["The remaining notes are on the crystal's structure and ground state.", "r²SCAN can give a metal moments that are too large, or that the real one lacks, and can choose the wrong order."], "caution": "The crystal's structure or ground state is in some doubt; see the notes after the results.", "values": {"log_moment_slope_with_log_volume": 0.57, "hydrostatic_bulk_modulus_GPa": 70.7}, "structure": {"cell": {"a": 2.881, "c": 7.814}, "sites": [["Mg", "1a", 0, 0, 0], ["Mn", "1b", 0, 0, 0.5], ["Ga", "2h", 0.5, 0.5, 0.2716]], "relaxed_in": "r²SCAN", "starting_structure": "a calculated one from the Alexandria database"}, "ground_state": {"method": "r²SCAN", "program": "dft", "energy_above_hull_meV_per_atom": 66, "magnetic_order": "antiferromagnetic", "kind_of_order_is_decided_in_this_method": false}, "notes_on_the_results": {"notes": ["With 2% less and more volume (steps of 0.02 in ln V), and the shape and atoms relaxed, in the same magnetic order, the pressure changes by +1.49 and −1.34 GPa, which is a bulk modulus of 70.7 GPa. Each 1% of volume changes a by 0.37% and c by 0.26%.", "The integral of the spin density's size, which is 1.00 μB per atom, changes by −1.12% when squeezed and by +1.14% when stretched, so d ln m/d ln V is 0.57.", "The remaining notes are on the crystal's structure and ground state.", "The magnetic order is undecided, since the lowest states are too close to rank with confidence."]}, "run_times": {"this_property": ["r²SCAN relaxation in a fixed cell, 5 runs (8 atoms, 676 k-points, spin-polarised): from 9 s (1 step) to 19 s (3 steps) on 16 vCPUs (Intel Xeon), summing to 81 s."]}}